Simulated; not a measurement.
{"formula": "ZnMoF5", "space_group": "P2_1/c", "property": "magnetic ordering temperature, exchange couplings and magnons", "method": {"name": "r²SCAN+U (U = 2.7 eV on Mo) fit to collinear orders' energies, with a classical Monte Carlo", "program": "The DFT code and UppASD 6.0.2", "known_error": "On oxides and fluorides with a U it was mostly too low, and came within a quarter of the measured ordering temperature for 7 of 9 in our first test but only 1 of 11 in a second, where it gave 0.1 to 2 times the measured one, and it was far too high for a ferromagnetic iodide."}, "notes": ["These values belong to the calculated collinear order, which may well not be the real one, and another order would have others.", "The couplings are from the energies of collinear orders, with the relaxed crystal held. 14 runs were made, in cells of up to 56 atoms. The k-meshes have 16 to 36 points.", "The Curie–Weiss temperature is much rougher than an ordering temperature, and can have the wrong sign where couplings compete.", "A coupling's neighbours are the number of such pairs that an atom of its first site has, on average.", "With the same couplings, quantum spins S would have mean-field and Curie–Weiss temperatures (S + 1)/S times as large as these classical ones.", "With a U the couplings and magnons may still be too strong. Classical spins order too low, which can hide that in the temperature.", "The remaining notes are on the crystal's structure and ground state.", "The gap in r²SCAN+U may be too narrow, but a U on Mo or W can also open a gap in a crystal that is really a metal.", "r²SCAN+U can choose the wrong magnetic order, or give one to a crystal that really has none."], "caution": "The crystal's structure or ground state is in some doubt; see the notes after the results.", "values": {"curie_temperature_K": 3.0, "mean_field_temperature_K": 7.7, "curie_weiss_temperature_K": 7.7, "model_keeps_the_order": true, "magnon_bandwidth_meV": 2.7, "spin_wave_stiffness_meV_Å2": 1.5, "exchange_stiffness_pJ_per_m": 0.02, "mean_spins_with_what_they_induce_μB": {"Mo": 3.0}, "chief_couplings": [{"pair": "Mo–Mo", "distance_Å": 3.87, "neighbours": 2, "J_meV": 0.89}, {"pair": "Mo–Mo", "distance_Å": 5.08, "neighbours": 2, "J_meV": -0.04}, {"pair": "Mo–Mo", "distance_Å": 5.35, "neighbours": 2, "J_meV": 0.05}, {"pair": "Mo–Mo", "distance_Å": 5.4, "neighbours": 2, "J_meV": 0.08}, {"pair": "Mo–Mo", "distance_Å": 5.55, "neighbours": 1, "J_meV": 0.02}, {"pair": "Mo–Mo", "distance_Å": 6.36, "neighbours": 1, "J_meV": 0.02}]}, "structure": {"cell": {"a": 5.079, "b": 10.223, "c": 7.736, "beta": 108.08}, "sites": [["Zn", "4e", -0.0124, -0.0011, 0.2832], ["Mo", "4e", 0.4074, 0.2417, 0.1341], ["F", "4e", 0.0778, 0.118, 0.1111], ["F", "4e", 0.1572, 0.1026, 0.5149], ["F", "4e", 0.2439, 0.6428, 0.8222], ["F", "4e", 0.3641, 0.5838, 0.2507], ["F", "4e", 0.3768, 0.1751, 0.874]], "relaxed_in": "r²SCAN+U (U = 2.7 eV on Mo)", "starting_structure": "a calculated one from the Alexandria database"}, "ground_state": {"method": "r²SCAN+U", "program": "dft", "energy_above_hull_meV_per_atom": 67, "magnetic_order": "ferromagnetic", "kind_of_order_is_decided_in_this_method": false}, "notes_on_the_results": {"notes": ["They are fitted to E = −Σ J e·e over pairs of unit vectors, so a positive J favours parallel spins. There are 7 couplings, out to 6.4 Å, which take in those of longer bonds. Of the couplings, 1 is too small to tell from none, and taken as none. The fit misses the energies by 0.01 meV per spin, where those energies span 2.0 meV per spin.", "All of one atom's couplings add up to: Mo +1.99 meV.", "In the model this order is stable against every small turn, so no spiral, canting or other order lies lower.", "The magnons are from linear spin-wave theory without anisotropy. Their stiffness is the geometric mean of three principal values that run from 0.20 to 9.1 meV Å².", "The remaining notes are on the crystal's structure and ground state.", "The magnetic order is undecided, since the lowest states are too close to rank with confidence.", "The gap depends on the order: in r²SCAN+U and on the same k-points, another state, with opposed spins and no net moment, has a gap that is 0.12 eV wider."]}, "run_times": {"this_property": ["r²SCAN+U single point, 14 runs (spin-polarised): from 12 s to 65 s (both of those: 28 atoms, 36 k-points) on 16 vCPUs, summing to 5.9 min.", "UppASD, classical Heisenberg Monte Carlo temperature scan with the model's ground state and spin waves (4 spins and 20 couplings per cell, supercells of some thousands of spins): 23 s on 16 vCPUs (AMD EPYC).", "Together these used 1.7 vCPU-hours."]}}